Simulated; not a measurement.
{"formula": "YPd4Au2", "space_group": "I4/mmm", "property": "Bader charges", "method": {"name": "r²SCAN, with Bader's analysis of the density", "program": "our DFT code", "known_error": "In our tests on over 100 crystals, our DFT code's and VASP's mean charges of an element differed by 0.01 e in the median, and by about 0.3 e at most, in perchlorates, where our DFT code's match a calculation with all the electrons."}, "notes": ["A Bader charge is not an oxidation state: in a salt it's usually smaller, and in an alloy it also counts how the atoms share the space.", "Our own script averages the atoms' charges, and gives any maximum of the density on a bond between two like atoms of a non-metal or metalloid to those atoms.", "Electrons between the atoms, as in an electride, count as an atom's unless the density has a maximum there.", "The values leave out spin–orbit coupling."], "structure": {"cell": {"a": 6.746, "c": 5.43}, "sites": [["Y", "2a", 0, 0, 0], ["Pd", "8h", 0.2985, 0.2985, 0], ["Au", "4d", 0, 0.5, 0.25]], "relaxed_in": "r²SCAN", "starting_structure": "a calculated one from the Alexandria database"}, "values": {"mean_charges_e": {"Y": 1.87, "Pd": -0.33, "Au": -0.27}, "mean_basin_volumes_Å3": {"Y": 15.1, "Pd": 18.0, "Au": 18.2}}, "ground_state": {"method": "r²SCAN", "program": "our DFT code", "energy_above_hull_meV_per_atom": 72, "magnetic_order": "none"}, "run_times": {"this_property": ["Our DFT code, r²SCAN single point with Bader charges (7 atoms, 9×9×9 k-mesh): 17 s on 4 vCPUs (AMD EPYC)."]}}